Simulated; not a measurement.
{"formula": "CsRbSn2Sb2", "space_group": "P3m1", "property": "Mössbauer parameters", "of": {"nucleus": "121Sb"}, "method": {"name": "r²SCAN+rVV10", "program": "dft", "known_error": "In our tests its isomer shifts missed 16 measured ones by 0.5 mm/s on average, and its quadrupole couplings missed 83 measured ones of various elements, three of them Sb's, by 10% in the median."}, "notes": ["The parameters are for atoms at rest. Velocities are for the γ ray of 37.13 keV. The coupling is eQVzz, for the ground level's tabulated quadrupole moment Q of −543 mb (Stone, IAEA, INDC(NDS)-0833, 2021). A site's number counts its element's sites in the structure's order.", "The isomer shift is against InSb, from the density at the nucleus by a straight line that is fitted to the measured shifts of 16 sites. In our tests that line put InSb itself at +0.47 mm/s, and not at zero. How well it ranks similar crystals hasn't been tested.", "Spin–orbit coupling is left out, which can move the gradients at and beside Sn and Sb. In our tests it moved some heavy elements' by next to nothing, and Bi's in Bi₂Se₃ by over half.", "The remaining notes are on the crystal's structure and ground state.", "With spin–orbit coupling a gap in r²SCAN+rVV10 is usually too narrow, so it needn't be nearer the real one than the gap without."], "caution": "The crystal's structure or ground state is in some doubt; see the notes after the results.", "values": {"sites": {"Sb1": {"isomer_shift_mm_per_s": -0.26, "quadrupole_coupling_mm_per_s": 6.27, "Vzz_1e21_V_per_m2": -14.3, "asymmetry": 0, "Vzz_axis": "along c"}, "Sb2": {"isomer_shift_mm_per_s": -0.32, "quadrupole_coupling_mm_per_s": 6.63, "Vzz_1e21_V_per_m2": -15.1, "asymmetry": 0, "Vzz_axis": "along c"}}, "mean_isomer_shift_mm_per_s": -0.29}, "structure": {"cell": {"a": 4.442, "c": 13.849}, "sites": [["Cs", "1a", 0, 0, 0], ["Rb", "1b", "1/3", "2/3", 0.5002], ["Sn", "1c", "2/3", "1/3", 0.2127], ["Sn", "1c", "2/3", "1/3", 0.6992], ["Sb", "1a", 0, 0, 0.3134], ["Sb", "1b", "1/3", "2/3", 0.7999]], "relaxed_in": "r²SCAN+rVV10", "starting_structure": "a calculated one from the Open Quantum Materials Database"}, "ground_state": {"method": "r²SCAN+rVV10", "program": "dft", "energy_above_hull_meV_per_atom": 0, "magnetic_order": "none"}, "notes_on_the_results": {"notes": ["By Löwdin's projections, Sb1's valence shell holds 1.66 s and 3.67 p electrons, of which the p orbital along the axis of Vzz holds 1.38 electrons, and the two across it 1.14 each on average; Sb2's valence shell holds 1.60 s and 3.47 p electrons, of which the p orbital along the axis of Vzz holds 1.28 electrons, and the two across it 1.10 each on average. These counts move charge from anions to cations, so they compare only between sites with like neighbours, and to about 0.03 electron. In our tests such counts followed large changes of a gradient, but not always those of about 10%. In a few test crystals an s electron was worth about −19 mm/s of shift, and a p electron +1.", "The remaining notes are on the crystal's structure and ground state.", "In r²SCAN+rVV10, a gap as narrow as this crystal's is often half the real one, or less."]}, "run_times": {"this_property": ["r²SCAN+rVV10 single point with electric field gradients (6 atoms, 225 k-points): 30 s on 4 vCPUs (Intel Xeon).", "r²SCAN+rVV10 single point (6 atoms, 225 k-points): 45 s on 4 vCPUs (Intel Xeon).", "Together these used 5.0 vCPU-minutes."]}}